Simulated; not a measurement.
{"subject": "Diffusion of one W adatom on two layers of pseudomorphic Cu on Pt(111)", "series": ["Adatoms on two layers of pseudomorphic Cu on Pt(111), in which the adatom changes", "W adatoms on Pt(111), with a pseudomorphic cap beneath them, in which the cap changes"], "substrate": "The cell has Cu₃₂Pt₄₈ and one adatom, in 11.08 × 11.08 Å at 60°, and is 24.6 Å high. It was cut from the fcc crystal (a = 3.918 Å in PBEsol), with close-packed rows along x, and its lowest 32 atoms are held. The added element's arrangement is a chosen model, begun on the sites that continue the metal's own stacking, and wasn't compared with others, such as mixed, clustered or misfitted ones. The clean slab was relaxed in each semilocal method, also from one random shake, which found nothing lower by over 0.02 eV. No other reconstruction was tried, whatever the real face does.", "method": {"PBEsol": "Plane-wave PAW in the DFT code, with a cutoff of 420 eV (the middle of a smooth one), 3 × 3 k-points centred on Γ, Gaussian smearing of 0.15 eV extrapolated to zero, and a dipole correction. Spin is collinear, with a free moment. Each site and saddle is converged to 0.03 eV/Å on DFT's own forces, and each saddle's DFT curvature along its path is negative or nearly zero, unless a doubt says otherwise. Forces had an SCF tolerance of 1e-6 eV an atom, which is looser than the default. Each energy had the default, and the program's search for lower electronic states. In a magnetic slab that search keeps the order of the slab's moments.", "r²SCAN+rVV10": "Converged in the same way at its own lattice constant (+0.2%), with a cutoff of 570 eV. Its points began at PBEsol's, and it had no search of its own for other sites or paths.", "RPBE": "Converged in the same way at its own lattice constant (+1.9%), with a cutoff of 420 eV. Its points began at PBEsol's, and it had no search of its own for other sites or paths.", "search": "The learned potential PET-MAD-S v1.6.0, corrected to this case's 25 PBEsol points, proposed the structures. From 6 unlike places it found 1 site and traced 1 path between sites. Exchange with the surface's atoms isn't covered. Every energy here is DFT's, but which sites a saddle joins, and the stability of each point in other directions, rest on that corrected potential.", "left_out": "The energies have no zero-point or thermal part, and no spin–orbit coupling. The cell is neutral, and the surface has no defects but those named."}, "known_errors": ["No measurement on a strained, capped, alloyed or partly covered metal was compared. Against 87 measured barriers on flat faces, mostly of metals, r²SCAN+rVV10's median error is 26% (0.08 eV), more often too high than too low, which misses our mark of 20%. Between cases that share an adatom or a substrate and differ by over 0.1 eV, it has the right order in 169 of 186 pairs, with a mean error of 47% of the mean difference. The measurements have errors too, and those of different laboratories sometimes differ severalfold. On the 67 that all three have, the median errors are 25% in r²SCAN+rVV10, 26% in PBEsol and 19% in RPBE.", "Against 26 measured adsorption energies of metal atoms, nearly all on metals, r²SCAN+rVV10's median error is 26% (0.53 eV; always guessing the measured median gives 15%), and it binds too strongly in 21. That misses our mark of 10%.", "A harder search from other starts, begun on another potential, was made for 24 random cases of this sort. It changed none of 31 barriers by over 0.03 eV, and 2 more had a value in only one of the searches. Rearranged structures are only met by chance, and it met one over 0.1 eV below the usual search's lowest in 1 of those cases. In one its lowest site was 1.6 eV (20%) higher.", "In 15 random cases on flat metals, two more layers with a finer k-mesh and more vacuum changed barriers by a mean of 0.01 eV (2% of their mean size) and at most 0.03 eV, and adsorption energies by a mean of 0.04 eV (1% or less of their mean size) and at most 0.14 eV. In 1 case the larger cell gave no barrier. In one more the two cells' lowest sites were unlike structures, 2.8 eV apart.", "In 11 random cases on flat metals, a wider cell changed barriers by a mean of 0.01 eV (3% of their mean size) and at most 0.07 eV, and adsorption energies by a mean of 0.04 eV (1% of their mean size) and at most 0.11 eV. In one more the two cells' lowest sites were unlike structures, 1.1 eV apart."], "meanings": "An adsorption energy is from the clean slab and the free atom, and is negative where the atom binds. A barrier for hopping is the highest saddle on the lowest route that was found from the adatom's lowest site to a copy of it, less that site's energy. A structure counts as rearranged, and not as a site, if an atom of the slab has left its place, or if the adatom lies over 2 Å below where it would touch the slab from above (by covalent radii).", "doubts": ["Some of these results are doubtful; see the notes after them."], "energies_eV": {"adsorption energy": {"PBEsol": -5.063, "r²SCAN+rVV10": -4.238, "RPBE": -3.462}, "adsorption energy in the rearranged structure": {"PBEsol": -5.969}}, "not_found": ["PBEsol has no barrier for hopping in the easiest direction, as the paths that were tried lead down into a rearranged structure."], "agreement_between_methods": ["The adsorption energy spans 1.601 eV among these 3 methods, or 38% of their mean size.", "They agree on the sign of each energy that more than one of them gives."], "sites_and_saddles_in_PBEsol": {"lowest site": {"nearest_neighbours_A": "2 Cu at 2.40, 2 Cu at 2.41, 2 Cu at 2.72, 1 Cu at 2.73", "height_over_the_clean_slab's_outermost_atom_A": 0.59, "most_displaced_atom_of_the_slab": "Cu, by 0.75 Å", "adatom's_Bader_charge_e": 0.46, "adatom's_Hirshfeld_moment_muB": 1.1, "cell's_moment_muB": 1.76, "change_in_the_work_function_eV": 0.13, "atoms_around_the_adatom_A": "W 0.00 0.00 0.00; Cu 0.00 -2.34 -0.54; Cu -2.03 1.17 -0.54; Cu 2.03 1.17 -0.53; Cu 0.00 -0.01 -2.41; Cu 0.00 2.68 -0.48; Cu 2.32 -1.34 -0.48; Cu -2.32 -1.34 -0.48; Cu 1.39 2.44 -2.48; Cu -1.39 2.44 -2.48; Cu 2.81 -0.02 -2.48; Cu -2.82 -0.02 -2.48; Cu 1.43 -2.43 -2.48; Cu -1.43 -2.43 -2.48"}, "rearranged structure": {"energy_over_the_lowest_site_eV": -0.906, "nearest_neighbours_A": "1 Cu at 2.42, 1 Cu at 2.49, 2 Cu at 2.51, 2 Cu at 2.66, 2 Cu at 2.68, 1 Cu at 2.78, 1 Cu at 2.79", "height_over_the_clean_slab's_outermost_atom_A": -0.02, "most_displaced_atom_of_the_slab": "Cu, by 2.40 Å, with its neighbours 2 Cu at 2.40, 1 W at 2.42 Å", "adatom's_Bader_charge_e": 0.52, "adatom's_Hirshfeld_moment_muB": 0.0, "change_in_the_work_function_eV": -0.04, "atoms_around_the_adatom_A": "W 0.00 0.00 0.00; Cu -1.38 -0.80 1.83; Cu -1.44 -0.83 -1.86; Cu -0.06 1.65 -1.88; Cu 1.40 -0.88 -1.88; Cu 2.66 -0.02 0.06; Cu 1.32 2.31 0.06; Cu -1.36 2.31 0.09; Cu 1.32 -2.34 0.09; Cu -2.78 0.06 0.08; Cu -1.34 -2.44 0.08; Cu 2.74 1.58 -1.83; Cu -2.79 1.60 -1.83; Cu -0.01 -3.21 -1.83"}}, "clean_surface": {"work_function_eV": {"PBEsol": 4.51, "r²SCAN+rVV10": 4.47, "RPBE": 4.22}, "top_layer's_d_band_centre_from_the_Fermi_level_eV": {"PBEsol": {"Cu": -2.22}}, "largest_Hirshfeld_moment_of_an_atom_muB": {"PBEsol": 0.0, "r²SCAN+rVV10": 0.27, "RPBE": 0.0}}, "free_atom": {"moment_muB": {"PBEsol": 6.0, "r²SCAN+rVV10": 6.0, "RPBE": 6.0}, "note": "Each is that method's lowest state, while the real atom has 4 unpaired electrons (by ASE's table)."}, "notes_on_the_results": {"doubts": ["The search met a structure in which the atom has gone beneath the surface, or displaced or reacted with its atoms, and which is 0.91 eV lower in PBEsol. So any barriers are those of a metastable adatom, and the barrier to that structure, which wasn't calculated, may be lower.", "At the lowest site the atom lies at least partly within the top layer, so it is no ordinary adatom, and a hop's barrier includes its climb out.", "The clean slab is magnetic in r²SCAN+rVV10 (up to 0.27 μB on an atom), but not in PBEsol and RPBE. That magnetism may be an error of the functional, which its values then carry."]}, "run_times": ["r²SCAN+rVV10 relaxation of a bulk metal in the DFT code (1 atoms): 10 s on 8 vCPUs (AMD EPYC).", "r²SCAN+rVV10 relaxation of a clean slab (80 atoms): 1,459 s on 16 vCPUs (AMD EPYC).", "PBEsol relaxation of a bulk metal in the DFT code (1 atoms): 7 s on 8 vCPUs (AMD EPYC).", "PBEsol relaxation of a clean slab, 2 runs (80 atoms): 58 to 289 s each on 16 vCPUs (AMD EPYC).", "search for sites and paths on the learned potential PET-MAD-S v1.6.0 (81 atoms): 157 s on 8 vCPUs (Intel Xeon).", "PBEsol single points that steer the search in the DFT code, 5 runs (81 atoms): 12 to 20 s each on one H100.", "search for sites and paths on the learned potential PET-MAD-S v1.6.0, corrected to the DFT points so far, 3 runs (81 atoms): 382 to 1,302 s each on 8 vCPUs (AMD EPYC, Intel Xeon).", "PBEsol points that settle a minimum, and its search for lower states, in the DFT code, 2 runs (81 atoms): 34 to 42 s each on one H100.", "PBEsol points that settle a saddle, and its search for lower states, in the DFT code, 3 runs (81 atoms): 41 to 91 s each on one H100.", "PBEsol single point of a clean slab, with the search for lower states, in the DFT code (80 atoms): 420 s on 16 vCPUs (Intel Xeon 6975P-C).", "PBEsol states of a free atom in the DFT code (1 atoms): 13 s on 8 vCPUs (AMD EPYC).", "r²SCAN+rVV10 single point of a clean slab, with the search for lower states, in the DFT code (80 atoms): 1,863 s on 16 vCPUs (Intel Xeon).", "r²SCAN+rVV10 states of a free atom in the DFT code (1 atoms): 43 s on 8 vCPUs (AMD EPYC).", "r²SCAN+rVV10 points that settle a minimum, and its search for lower states, in the DFT code (81 atoms): 89 s on one H100.", "RPBE relaxation of a bulk metal in the DFT code (1 atoms): 8 s on 8 vCPUs (AMD EPYC).", "RPBE relaxation of a clean slab, 2 runs (80 atoms): 81 to 324 s each on 16 vCPUs (AMD EPYC).", "RPBE single point of a clean slab, with the search for lower states, in the DFT code (80 atoms): 510 s on 16 vCPUs (Intel Xeon 6975P-C).", "RPBE states of a free atom in the DFT code (1 atoms): 13 s on 8 vCPUs (AMD EPYC).", "RPBE points that settle a minimum, and its search for lower states, in the DFT code (81 atoms): 46 s on one H100."]}